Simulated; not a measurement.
{"formula": "Sr2YScS4", "space_group": "P2/m", "property": "Bader charges", "method": {"name": "r²SCAN, with Bader's analysis of the density", "program": "our DFT code", "known_error": "In our tests on over 100 crystals, our DFT code's and VASP's mean charges of an element differed by 0.01 e in the median, and by about 0.3 e at most, in perchlorates, where our DFT code's match a calculation with all the electrons."}, "notes": ["A Bader charge is not an oxidation state: in a salt it's usually smaller, and in an alloy it also counts how the atoms share the space.", "Our own script averages the atoms' charges, and gives any maximum of the density on a bond between two like atoms of a non-metal or metalloid to those atoms.", "Electrons between the atoms, as in an electride, count as an atom's unless the density has a maximum there."], "structure": {"cell": {"a": 6.871, "b": 3.975, "c": 7.073, "beta": 108.91}, "sites": [["Sr", "1a", 0, 0, 0], ["Sr", "1e", 0.5, 0.5, 0], ["Y", "1f", 0, 0.5, 0.5], ["Sc", "1g", 0.5, 0, 0.5], ["S", "2m", 0.249, 0, 0.7253], ["S", "2n", 0.2665, 0.5, 0.2792]], "relaxed_in": "r²SCAN", "starting_structure": "a calculated one from the Alexandria database"}, "values": {"mean_charges_e": {"Sr": 1.41, "Y": 1.85, "Sc": 1.69, "S": -1.59}, "mean_basin_volumes_Å3": {"Sr": 18.3, "Y": 15.2, "Sc": 11.8, "S": 29.8}}, "ground_state": {"method": "r²SCAN", "program": "our DFT code", "energy_above_hull_meV_per_atom": 67, "magnetic_order": "none"}, "run_times": {"this_property": ["Our DFT code, r²SCAN single point with Bader charges (8 atoms, 480 k-points): 9 s on 16 vCPUs (AMD EPYC)."]}}